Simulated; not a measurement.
{"formula": "BaGa(BO3)F2", "space_group": "P6_3/m", "property": "Seebeck coefficient against doping and temperature", "of": {"carriers": "holes"}, "method": {"name": "Boltzmann equation at a constant relaxation time, on HSE06's bands with spin–orbit coupling, as our own script fitted them to its levels and r²SCAN's", "program": "The DFT code and BoltzTraP2 26.3.1", "known_error": "In our only tests with gaps over 1 eV in r²SCAN, on three oxides and TiCoSb, whose gaps reach 2.2 eV, it fell short of all 14 measured coefficients, typically by a third. Our checks add no k-points between the lines that a note describes, so a value can occasionally be off by several times what they show, above all where many bands cross near an edge, as in a supercell."}, "notes": ["Each mass is that of one parabolic band with as many holes and the same conductivity or Seebeck coefficient.", "While one sign of carrier conducts, the coefficient depends on how the relaxation time changes with energy, and not on its length. The second set of values has scattering in proportion to the density of states, which in doped crystals missed measurements by more, nearly always falling short, and sometimes had the wrong sign.", "Doping only moves the Fermi level in the static crystal's bands, which is crude at 10²¹ per cm³. Phonon drag and polarons are left out, and whether the crystal can be so doped or so heated isn't calculated.", "The remaining notes are on the crystal's structure and ground state.", "The gap in r²SCAN is typically 20 to 30% too narrow, by our tests."], "caution": "Some of these results are doubtful; see the notes after them.", "values": {"net_doping_per_cm3": [1e+18, 1e+19, 1e+20, 1e+21], "seebeck_coefficient_microvolt_per_K": {"300 K": [770, 571, 373, 176], "600 K": [819, 621, 422, 223], "900 K": [844, 645, 447, 247]}, "seebeck_coefficient_with_scattering_by_density_of_states_microvolt_per_K": {"300 K": [753, 554, 356, 160], "600 K": [812, 614, 416, 218], "900 K": [839, 641, 442, 243]}, "seebeck_coefficient_by_axis_microvolt_per_K": {"a": {"300 K": [768, 570, 371, 174], "600 K": [817, 618, 420, 220], "900 K": [838, 640, 441, 241]}, "c": {"300 K": [838, 639, 441, 240], "600 K": [891, 692, 494, 294], "900 K": [946, 747, 549, 351]}}, "conductivity_over_relaxation_time_1e18_per_ohm_m_s": {"300 K": [0.0077, 0.077, 0.77, 7.4], "600 K": [0.0063, 0.063, 0.63, 6.0], "900 K": [0.0052, 0.052, 0.51, 4.9]}, "conductivity_over_relaxation_time_by_axis_1e18_per_ohm_m_s": {"a": {"300 K": [0.011, 0.11, 1.1, 11], "600 K": [0.0091, 0.091, 0.91, 8.7], "900 K": [0.0073, 0.073, 0.73, 7.0]}, "c": {"300 K": [0.00046, 0.0046, 0.047, 0.54], "600 K": [0.00064, 0.0064, 0.065, 0.68], "900 K": [0.00079, 0.0079, 0.079, 0.82]}}, "fermi_level_below_the_valence_band_top_eV": {"300 K": [-0.18, -0.12, -0.06, 0.01], "600 K": [-0.4, -0.28, -0.16, -0.03], "900 K": [-0.64, -0.46, -0.28, -0.09]}, "conductivity_mass_in_electron_masses": {"300 K": [3.7, 3.7, 3.7, 3.8], "600 K": [4.5, 4.5, 4.5, 4.7], "900 K": [5.5, 5.5, 5.5, 5.7]}, "seebeck_mass_in_electron_masses": {"300 K": [8.5, 8.5, 8.4, 7.8], "600 K": [6.2, 6.2, 6.2, 5.8], "900 K": [5.0, 5.0, 5.0, 4.8]}, "highest_power_factor_over_relaxation_time_1e10_W_per_m_K2_s": {"300 K": 23, "600 K": 30, "900 K": 30}, "doping_at_that_power_factor_per_cm3": {"300 K": 1e+21, "600 K": 1e+21, "900 K": 1e+21}, "seebeck_coefficient_at_that_power_factor_microvolt_per_K": {"300 K": 176, "600 K": 223, "900 K": 247}, "gap_of_these_bands_eV": 7.21}, "structure": {"cell": {"a": 4.894, "c": 9.579}, "sites": [["Ba", "2b", 0, 0, 0], ["Ga", "2c", "1/3", "2/3", 0.25], ["B", "2d", "2/3", "1/3", 0.25], ["O", "6h", 0.3753, 0.0652, 0.25], ["F", "4f", "1/3", "2/3", 0.0457]], "relaxed_in": "r²SCAN", "starting_structure": "a measured one from the Crystallography Open Database"}, "ground_state": {"method": "r²SCAN", "program": "dft", "energy_above_hull_meV_per_atom": 0, "magnetic_order": "none"}, "notes_on_the_results": {"notes": ["The bands are r²SCAN's, corrected by a fit to HSE06's own levels at 38 k-points. Near the edges the fit misses a point that is left out of it by about 1 meV, on average.", "The bands have a gap of 7.21 eV, against a gap of 6.02 eV in r²SCAN with spin–orbit coupling.", "Within 0.3 eV of their top, the valence bands have maxima at H (2 valleys), at K (2 valleys) and at M (3 valleys, 0.29 eV lower). Valleys with a barrier of under 15 meV between them count as one. Where two bands cross, the interpolation can make the crossing look like a valley.", "The sums count the calculated bands' states within 1.2 eV of the band edges, with BoltzTraP2's limit on the Fermi function's argument (fd._FD_XMAX) set to 60. For the second set, our script finds the mean squared velocity at each energy in bins of 0.005 meV, on up to eight randomly shifted k-meshes.", "BoltzTraP2 interpolated the bands from 297 k-points that symmetry leaves distinct, and misses further points near the edges by about 1 meV. The crystal's lattice planes lie up to 9.6 Å apart, so each k-point near a band edge was put on a line of 16 across the zone, at right angles to those planes. As a check, the sums were repeated with lines of half as many, and with a Fourier series that is smoother from one line to the next, each time with other random shifts. That changes the given tables of Seebeck coefficients and conductivities by 3% or less, with a coefficient's size taken as at least 86 μV/K and at most 500.", "The values without an axis are for grains of all orientations side by side. It can conduct under 5% as well along c as it does at best, so the coefficient there is of little use.", "The highest power factor is sought among the dopings of 10¹⁷ to 10²¹ per cm³ that give the coefficient the carriers' own sign, and leave the Fermi level within 0.5 eV of the gap. At 300, 600 and 900 K it is still rising at one of those limits."]}, "run_times": {"this_property": ["r²SCAN+SOC single point with band energies, 4 runs (16 atoms, 75 k-points): from 7 s (bands at 3 k-points) to 37 s (bands at 108 k-points) on 16 vCPUs (AMD EPYC), summing to 69 s.", "Gaussian-process model of a hybrid's correction to the bands, 3 runs: 1 s each on 4 vCPUs, summing to 3 s.", "HSE06+SOC single point with band energies, 2 runs (16 atoms, 32 k-points, light settings): 1.9 min (bands at 12 k-points) and 2.4 min (bands at 18 k-points) on 16 vCPUs (AMD EPYC).", "r²SCAN+SOC single point with band energies, 2 runs (16 atoms, 75 k-points, bands at 98 k-points): 59 to 63 s each on 16 vCPUs (Intel Xeon).", "BoltzTraP2, band interpolation and Boltzmann transport, 3 runs (16 atoms, 12 bands): from 41 s (297 irreducible k-points) to 49 s (173 irreducible k-points) on 4 vCPUs (Intel Xeon), summing to 2.2 min.", "BoltzTraP2, band interpolation and search for valleys (16 atoms, 12 bands, 107 irreducible k-points): 3 s on 4 vCPUs (Intel Xeon).", "Together these used 2.2 vCPU-hours."]}}